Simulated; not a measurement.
{"formula": "BaCa3Si10O6N12", "space_group": "P1", "property": "Bader charges", "method": {"name": "r²SCAN, with Bader's analysis of the density", "program": "our DFT code", "known_error": "In our tests on over 100 crystals, our DFT code's and VASP's mean charges of an element differed by 0.01 e in the median, and by about 0.3 e at most, in perchlorates, where our DFT code's match a calculation with all the electrons."}, "notes": ["Sites are numbered by element in the order of the structure's list, and are given only where an element's atoms differ by 0.05 e or more.", "A Bader charge is not an oxidation state: in a salt it's usually smaller, and in an alloy it also counts how the atoms share the space.", "Our own script averages the atoms' charges, and gives any maximum of the density on a bond between two like atoms of a non-metal or metalloid to those atoms.", "The remaining notes are on the crystal's structure and ground state.", "The gap in r²SCAN is typically 20 to 30% too narrow, by our tests."], "structure": {"cell": {"a": 4.841, "b": 7.093, "c": 12.474, "alpha": 73.11, "beta": 84.8, "gamma": 70.55}, "sites": [["Ba", "1a", 0.0068, 0.0006, 0.0006], ["Ca", "1a", 0.242, 0.5839, 0.5282], ["Ca", "1a", 0.5961, 0.9045, 0.5269], ["Ca", "1a", 0.9112, 0.2688, 0.4844], ["Si", "1a", 0.092, 0.6381, 0.2512], ["Si", "1a", 0.0998, 0.9005, 0.7291], ["Si", "1a", 0.2813, 0.316, 0.1203], ["Si", "1a", 0.2917, 0.4474, 0.8629], ["Si", "1a", 0.4733, 0.8647, 0.2696], ["Si", "1a", 0.4804, 0.151, 0.7097], ["Si", "1a", 0.6568, 0.5675, 0.1193], ["Si", "1a", 0.6676, 0.6975, 0.8622], ["Si", "1a", 0.8533, 0.1107, 0.2515], ["Si", "1a", 0.8602, 0.3809, 0.7306], ["O", "1a", 0.091, 0.8928, 0.5996], ["O", "1a", 0.0913, 0.5083, 0.3804], ["O", "1a", 0.4345, 0.7938, 0.4035], ["O", "1a", 0.4343, 0.2217, 0.5737], ["O", "1a", 0.775, 0.1112, 0.3797], ["O", "1a", 0.7777, 0.5247, 0.6017], ["N", "1a", 0.0171, 0.532, 0.1528], ["N", "1a", 0.0267, 0.6979, 0.8271], ["N", "1a", 0.2104, 0.1022, 0.2149], ["N", "1a", 0.2241, 0.3403, 0.7592], ["N", "1a", 0.2614, 0.2997, 0.9897], ["N", "1a", 0.419, 0.6869, 0.2119], ["N", "1a", 0.4397, 0.9093, 0.7579], ["N", "1a", 0.5575, 0.7187, 0.9885], ["N", "1a", 0.6349, 0.481, 0.8286], ["N", "1a", 0.6251, 0.3173, 0.1519], ["N", "1a", 0.8176, 0.8844, 0.2308], ["N", "1a", 0.8315, 0.1348, 0.7405]], "relaxed_in": "r²SCAN", "starting_structure": "a calculated one from the Materials Project"}, "values": {"mean_charges_e": {"Ba": 1.58, "Ca": 1.6, "Si": 3.21, "O": -1.62, "N": -2.4}, "charges_of_unlike_sites_e": {"N1": -2.41, "N2": -2.42, "N3": -2.42, "N4": -2.42, "N5": -2.33, "N6": -2.42, "N7": -2.42, "N8": -2.33, "N9": -2.42, "N10": -2.41, "N11": -2.41, "N12": -2.42}, "mean_basin_volumes_Å3": {"Ba": 25.2, "Ca": 12.3, "Si": 3.1, "O": 16.0, "N": 16.4}}, "ground_state": {"method": "r²SCAN", "program": "our DFT code", "energy_above_hull_meV_per_atom": 4, "magnetic_order": "none"}, "run_times": {"this_property": ["Our DFT code, r²SCAN single point with Bader charges (32 atoms, 120 k-points): 38 s on 16 vCPUs (AMD EPYC)."]}}